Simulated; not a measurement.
{"formula": "CaLaNiAu", "space_group": "Amm2", "property": "plasma frequency and Fermi velocity", "method": {"name": "r²SCAN", "program": "The DFT code and BoltzTraP2 26.3.1", "known_error": "In our tests on 28 metals, its plasma frequencies missed the measured ones by 13% in the median and were mostly too high, most of all in the magnets Fe and FeSn, at 1.7 and 2.6 times the measured."}, "notes": ["BoltzTraP2 interpolated the bands from 342 irreducible k-points. The sums over the Fermi surface are at 300 K, without spin–orbit coupling. The plasma frequency is Drude's, unscreened. All electrons are taken to have one mean free path λ, which isn't calculated. Correlations that make electrons heavier are left out."], "values": {"plasma_frequency_eV": 3.77, "rms_fermi_velocity_1e5_m_per_s": 4.16, "resistivity_times_mean_free_path_1e-16_ohm_m2": 15.7, "lowest_plasma_frequency_eV": 2.88, "highest_plasma_frequency_eV": 4.22, "resistivity_times_mean_free_path_along_best_axis_1e-16_ohm_m2": 13.6, "resistivity_times_mean_free_path_along_worst_axis_1e-16_ohm_m2": 22.6}, "structure": {"cell": {"a": 4.223, "b": 4.053, "c": 11.357}, "sites": [["Ca", "2a", 0, 0, 0], ["La", "2b", 0.5, 0, 0.2803], ["Ni", "2a", 0, 0, 0.721], ["Au", "2b", 0.5, 0, 0.5692]], "relaxed_in": "r²SCAN", "starting_structure": "a calculated one from the Alexandria database"}, "ground_state": {"method": "r²SCAN", "program": "dft", "energy_above_hull_meV_per_atom": 58, "magnetic_order": "none"}, "notes_on_the_results": {"notes": ["The plasma frequency is 4.22 eV along a, 4.07 along b and 2.88 along c, with a root mean square of 3.77. On their own k-mesh, these sums have 0.77 states per eV and atom at the Fermi level.", "The resistivity times λ is 13.6 × 10⁻¹⁶ Ω m² along b, 13.6 along a and 22.6 along c, with a harmonic mean of 15.7."]}, "run_times": {"this_property": ["r²SCAN single point with band energies, 3 runs (4 atoms, 480 k-points): from 17 s (bands at 136 k-points) to 25 s (bands at 342 k-points) on 4 vCPUs (AMD EPYC), summing to 66 s.", "BoltzTraP2, band interpolation and Boltzmann transport, 2 runs (4 atoms, 3 bands): 3 s (136 irreducible k-points) and 3 s (342 irreducible k-points) on 4 vCPUs (Intel Xeon).", "Together these used 4.8 vCPU-minutes."]}}